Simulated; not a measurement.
{"formula": "Rb2KMg2F7", "space_group": "I4/mmm", "property": "band gap", "method": {"name": "HSE06, without phonons or spin–orbit coupling, but for the values that name the coupling", "program": "dft"}, "notes": ["Coordinates of k are in the reciprocal axes of the conventional cell."], "values": {"band_gap_eV": 8.83, "gap_type": "indirect", "valence_top_at": "zone-boundary point k = (0.5, 0.5, 0)", "conduction_bottom_at": "Γ", "least_direct_gap_eV": 9.02, "least_direct_gap_at": "Γ", "band_gap_with_spin_orbit_eV": 8.83}, "structure": {"cell": {"a": 4.021, "c": 21.761}, "sites": [["Rb", "4e", 0, 0, 0.1855], ["K", "2a", 0, 0, 0], ["Mg", "4e", 0, 0, 0.4088], ["F", "2b", 0, 0, 0.5], ["F", "4e", 0, 0, 0.317], ["F", "8g", 0, 0.5, 0.0904]], "relaxed_in": "r²SCAN", "starting_structure": "a calculated one from the Alexandria database"}, "ground_state": {"method": "r²SCAN", "program": "dft", "energy_above_hull_meV_per_atom": 1, "band_gap_eV": 7.52, "magnetic_order": "none"}, "notes_on_the_results": {"notes": ["Spin–orbit coupling doesn't change the gap in r²SCAN on this structure, and so is taken not to change HSE06's."], "on_the_method": {"known_error": "In our tests on 19 halides to which it gave over 6 eV, HSE06 was 2 eV narrower than the measured gap on average."}}, "run_times": {"this_property": ["HSE06 single point with band energies (12 atoms, 49 k-points, bands at 4 k-points): 17 s on 16 vCPUs (Intel Xeon).", "r²SCAN+SOC single point with band energies (12 atoms, 64 k-points, with a search for the band edges over many further k-points): 10 s on 16 vCPUs (Intel Xeon).", "Together these used 7.2 vCPU-minutes.", "Of these, the runs added for a study of the band edges with spin–orbit coupling (methods run: r²SCAN+SOC) used 2.7 vCPU-minutes.", "A calculation may also rest on runs that weren't added for it."]}}